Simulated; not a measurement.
{"formula": "TiCu2Au", "space_group": "F-43m", "property": "plasma frequency and Fermi velocity", "method": {"name": "r²SCAN", "program": "The DFT code and BoltzTraP2 26.3.1", "known_error": "In our tests on 28 metals, its plasma frequencies missed the measured ones by 13% in the median and were mostly too high, most of all in the magnets Fe and FeSn, at 1.7 and 2.6 times the measured."}, "notes": ["BoltzTraP2 interpolated the bands from 286 irreducible k-points. The sums over the Fermi surface are at 300 K, without spin–orbit coupling. The plasma frequency is Drude's, unscreened. All electrons are taken to have one mean free path λ, which isn't calculated. Correlations that make electrons heavier are left out."], "structure": {"cell": {"a": 6.105}, "sites": [["Ti", "4a", 0, 0, 0], ["Cu", "4b", 0.5, 0.5, 0.5], ["Cu", "4c", 0.25, 0.25, 0.25], ["Au", "4d", 0.75, 0.75, 0.75]], "relaxed_in": "r²SCAN", "starting_structure": "a calculated one from the Open Quantum Materials Database"}, "values": {"plasma_frequency_eV": 4.34, "rms_fermi_velocity_1e5_m_per_s": 3.56, "resistivity_times_mean_free_path_1e-16_ohm_m2": 10.1}, "ground_state": {"method": "r²SCAN", "program": "dft", "energy_above_hull_meV_per_atom": 81, "magnetic_order": "none"}, "notes_on_the_results": {"notes": ["On their own k-mesh, these sums have 0.81 states per eV and atom at the Fermi level."]}, "run_times": {"this_property": ["r²SCAN single point with band energies, 5 runs (4 atoms, 9×9×9 k-mesh): from 9 s (bands at 56 k-points) to 28 s (bands at 320 k-points) on 4 vCPUs (Intel Xeon), summing to 80 s.", "BoltzTraP2, band interpolation and Boltzmann transport, 3 runs (4 atoms, 4 bands): from 7 s (56 irreducible k-points) to 7 s (286 irreducible k-points) on 4 vCPUs (AMD EPYC), summing to 21 s.", "Together these used 6.7 vCPU-minutes."]}}